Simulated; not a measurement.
{"formula": "Ba3Mn2ScO9", "space_group": "P-3m1", "property": "orbital make-up of the electronic states", "method": {"name": "r²SCAN+U (U = 1.7 eV on Mn), with Löwdin's projections of the states", "program": "our DFT code", "known_error": "In our tests on eleven compounds of Cr to Ni, VASP's U, which acts on other orbitals than our DFT code's, gave the d states 1 to 9 points more of the valence edge, in one made the lowest empty state another band's, and moved the d states' centre up by up to 0.4 eV and the anion's p down by up to 0.6 in the five where those were compared, while another choice of orbitals often changes a share by 10 to 60% of itself."}, "notes": ["Our DFT code projects the states on free atoms' orbitals, made orthogonal by Löwdin's method, and our own script averages over energy, so counts and shares are approximate.", "A shell's centre is the mean energy of the middle 80% of its filled states, over all its element's atoms, and its marks are the means around their 10% and 90% points. Its count includes its share of the bonds, so a formally empty shell has one too.", "What a shell has below the lowest energy that is counted, as in the 2s bands of N, O and F, is left out, so its count can be short.", "Energies are from the Fermi level, and states are counted down to −12 eV, or −17 for Ba 5p. A shell may have gaps between its marks, so its centre is a mean and needn't be a level. Weight in a distant band can pull a mark far out, and the centre too.", "The U lowers the filled states of the shell that it acts on and raises the empty ones, so these figures depend on its size.", "Densities of states are of both spins, and are converged to about 5%, except beside narrow peaks and in dips. Those at the Fermi level are averaged over about 0.1 eV, so beside a steep edge they take in its tail.", "The rest of the states lies in shells that aren't named, such as most elements' outer s, or in no orbital, as between the atoms. Most metals' empty p shells aren't projected on, so their neighbours' counts and shares take in part of that weight.", "The empty d shell of Ba is projected on for the shares, and not for the counts.", "The d shells of Ba and Sc are wide enough to take in part of the neighbours' states, so their weight in the filled states and at the Fermi level can be too high.", "These states are calculated without spin–orbit coupling, which would split Ba 5p.", "The remaining notes are on the crystal's structure and ground state.", "r²SCAN+U can choose the wrong magnetic order, or give one to a crystal that really has none."], "caution": "The crystal's structure or ground state is in some doubt; see the notes after the results.", "structure": {"cell": {"a": 5.645, "c": 6.934}, "sites": [["Ba", "1a", 0, 0, 0], ["Ba", "2d", "1/3", "2/3", 0.3287], ["Mn", "2d", "1/3", "2/3", 0.8301], ["Sc", "1b", 0, 0, 0.5], ["O", "3e", 0.5, 0, 0], ["O", "6i", 0.1752, 0.8248, 0.6777]], "relaxed_in": "r²SCAN+U (U = 1.7 eV on Mn)", "starting_structure": "a calculated one from the Alexandria database"}, "values": {"filled_shells": {"Ba 5p": {"electrons_per_atom": 5.9, "centre_eV": -9.94, "lower_mark_eV": -10.3, "upper_mark_eV": -8.0}, "Mn 3d": {"electrons_per_atom": 4.8, "centre_eV": -3.76, "lower_mark_eV": -4.9, "upper_mark_eV": -1.0}, "Sc 3d": {"electrons_per_atom": 1.3, "centre_eV": -2.67, "lower_mark_eV": -5.5, "upper_mark_eV": -1.1}, "O 2p": {"electrons_per_atom": 5.1, "centre_eV": -1.99, "lower_mark_eV": -4.4, "upper_mark_eV": -0.5}}, "states_at_the_fermi_level_per_eV_per_atom": 0.3, "mean_states_per_eV_per_atom_in_ranges_from_the_fermi_level": {"−1.5 to 0 eV": 1.06, "−0.3 to 0 eV": 0.39, "0 to 0.3 eV": 0.22, "0 to 1.5 eV": 0.045}, "shares_at_the_fermi_level_percent": {"O 2p": 95, "Ba 5d": 2, "the rest": 2}, "states_at_the_fermi_level_per_eV_per_atom_of_its_element": {"Ba 5d": 0.032, "Mn 3d": 0.01, "Sc 3d": 0.007, "O 2p": 0.48}}, "ground_state": {"method": "r²SCAN+U", "program": "our DFT code", "energy_above_hull_meV_per_atom": 63, "magnetic_order": "ferromagnetic", "kind_of_order_is_decided_in_this_method": false}, "notes_on_the_results": {"notes": ["Within 1.5 eV of the Fermi level the density of states, per eV and atom and averaged over about 0.1 eV, is highest (1.54) at −0.60 eV. It stays above half of that from −1.43 to −0.28 eV. Unaveraged, it is under 0.002, as in a gap or a very light band, from about +0.28 to +1.48 eV.", "The remaining notes are on the crystal's structure and ground state.", "Another structure of this formula, one built by analogy with a form of Ba₃ErMn₂O₉, in space group P6_3/mmc, lies 58 meV per atom below the crystal.", "The magnetic order is undecided, since the lowest states are too close to rank with confidence.", "The electrons with a U may settle in several states, and this is the lowest that a search found in this cell.", "The ground state's Fermi level lies about 0.3 eV below a gap of about 1.2 eV, with 1 hole between them for every 15 atoms.", "The crystal comes out as a metal with its U, which suits insulators: a U favours moments, and an order of charges or orbitals that would open a gap can be missed."]}, "run_times": {"this_property": ["Our DFT code, r²SCAN+U single point with density of states, 2 runs (15 atoms, 245 k-points, 1,960-point k-mesh for the density of states, spin-polarised): 59 to 61 s each on 16 vCPUs (Intel Xeon).", "Of these, the runs added for the analysis of the shells (methods run: r²SCAN+U) used 16 vCPU-minutes.", "Of these, the runs added for the analysis of the Fermi level (methods run: r²SCAN+U) used 16 vCPU-minutes.", "A calculation may also rest on runs that weren't added for it."]}}